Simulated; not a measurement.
{"formula": "Ti6ZnSb", "space_group": "Pm-3", "property": "Mössbauer parameters", "of": {"nucleus": "121Sb"}, "method": {"name": "r²SCAN", "program": "dft", "known_error": "In our tests its isomer shifts missed 16 measured ones by 0.5 mm/s on average, and its quadrupole couplings missed 83 measured ones of various elements, three of them Sb's, by 10% in the median."}, "notes": ["The parameters are for atoms at rest. Velocities are for the γ ray of 37.13 keV. The coupling is eQVzz, for the ground level's tabulated quadrupole moment Q of −543 mb (Stone, IAEA, INDC(NDS)-0833, 2021).", "The hyperfine field rests on the calculated magnetic order, leaves out its orbital and dipolar parts, and isn't given as a value. At Sb in Pd₂MnSb it was 15% too large (Phys. Rev. C 13, OSTI 7362589).", "The isomer shift is against InSb, from the density at the nucleus by a straight line that is fitted to the measured shifts of 16 sites. In our tests that line put InSb itself at +0.47 mm/s, and not at zero. How well it ranks similar crystals hasn't been tested.", "Spin–orbit coupling is left out, which can move the gradients at and beside Sb. In our tests it moved some heavy elements' by next to nothing, and Bi's in Bi₂Se₃ by over half.", "The gradients are those of the magnetic state, whose order, uneven filling of the orbitals or slight distortion can give a site a gradient or an asymmetry that the structure's symmetry forbids.", "The remaining notes are on the crystal's structure and ground state.", "r²SCAN can give a metal moments that are too large, or that the real one lacks, and can choose the wrong order."], "caution": "The crystal's structure or ground state is in some doubt; see the notes after the results.", "values": {"sites": {"Sb": {"isomer_shift_mm_per_s": 2.77, "quadrupole_coupling_mm_per_s": 0.23, "Vzz_1e21_V_per_m2": -0.53, "asymmetry": 0.8, "Vzz_axis": "along ⟨100⟩", "contact_hyperfine_field_T": null}}}, "structure": {"cell": {"a": 5.142}, "sites": [["Ti", "6f", 0.2434, 0, 0.5], ["Zn", "1a", 0, 0, 0], ["Sb", "1b", 0.5, 0.5, 0.5]], "relaxed_in": "r²SCAN", "starting_structure": "a calculated one from the Open Quantum Materials Database"}, "ground_state": {"method": "r²SCAN", "program": "dft", "energy_above_hull_meV_per_atom": 26, "magnetic_order": "ferrimagnetic", "kind_of_order_is_decided_in_this_method": false}, "notes_on_the_results": {"notes": ["At Sb the calculation gives a contact hyperfine field of −6.7 T, counted as positive along the crystal's net spin moment.", "By Löwdin's projections, Sb's valence shell holds 1.50 s and 3.94 p electrons, of which the p orbital along the axis of Vzz holds 1.31 electrons, and the two across it 1.31 each on average. These counts move charge from anions to cations, so they compare only between sites with like neighbours, and to about 0.03 electron. In our tests an imbalance of under 0.2 electron followed the gradient poorly. In a few test crystals an s electron was worth about −19 mm/s of shift, and a p electron +1.", "The structure's symmetry would allow no gradient at Sb, but the magnetic order, or a distortion too slight to be shown, breaks that symmetry.", "The remaining notes are on the crystal's structure and ground state.", "The magnetic order is undecided.", "In its magnetic order, a distortion strains the crystal by up to 0.4% and shifts atoms by up to 0.01 Å, which is averaged out in the structure that is given.", "The search for the ground state also went on from the structure and moments of another calculation of this crystal, which had ended lower than its usual starts, and whose times aren't counted here. That calculation began from the same starting structure."]}, "run_times": {"this_property": ["r²SCAN single point with electric field gradients, 2 runs (16 atoms, spin-polarised): 8.3 min (320 k-points) and 15 min (700 k-points) on 4 vCPUs (Intel Xeon).", "r²SCAN single point (16 atoms, 320 k-points, spin-polarised): 9.2 min on 4 vCPUs (Intel Xeon).", "Together these used 2.2 vCPU-hours."]}}